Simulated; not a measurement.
{"step": "Ru(CO)5* → Ru(CO)4* + CO*", "covered_by": "CO*, 10 in the cell, or 6.2 a nm²", "face": "RuAl(100)", "about": "Part of a network of reactions for the thermal atomic layer deposition of RuAl on itself. The slab was cut from the crystal at rev-vdW-DF2's lattice (a = 2.993 Å), and is 8.8 Å thick, with its lowest 57% of atoms held and Al outermost. In rev-vdW-DF2 it had the lowest surface energy of 8 endings of 5 low-index faces that aren't polar, each in its smallest cell, at chemical potentials midway between those of the film's equilibria with its two neighbouring solids. In rev-vdW-DF2's tests of this slab with Cl, CO and an adatom, a finer k-mesh than the energies' moved an energy of adsorption by up to 0.02 eV (0.9%), a wider cell (where the site was the same) by 0.02 eV (0.9%), and more held layers by 0.02 eV (1.2%), where the percentages are of those energies' mean size.", "method": "Plane-wave PAW DFT in our DFT code. rev-vdW-DF2 made the structures and vibrations, from starts that learned potentials proposed, and r²SCAN+rVV10, optB88-vdW and RPBE are single points on those structures. optB88-vdW is close kin to rev-vdW-DF2, so their agreement shows little. RPBE has no dispersion, so it binds large fragments too weakly, to the slab and to each other. A star marks what is adsorbed. Energies are electronic, with no zero-point energy unless they say so. PET-MAD ran with D3 dispersion. The slab is Al72Ru54, with its lowest 72 atoms held, in a cell of 1.61 nm² by 27.5 Å, with a dipole correction. Its k-mesh is 2×2 shifted for structures and 3×3 for energies, which are extrapolated from a Gaussian smearing of 0.2 eV. Each energy had a search for lower electronic states. rev-vdW-DF2's also tested for a magnet, and the other methods have spin only where it found one. In a bond or a structure the slab's atoms are marked (s) and the layer's (l), and z is from the slab's highest atom under the layer alone. Atoms count as bonded within 1.22 times the sum of their covalent radii plus 0.1 Å, and hollows of different stacking aren't told apart. Wavenumbers are with the slab held still, so by the reduced mass the stretch of a bond to one of its atoms is too low, by up to about half where that atom is much the lighter. The layer is held still too, so the stretch of a heavy atom's bond to one of its light atoms can be several times too low. The layer's copies are spectators, and whatever the equation names is added to them. Every structure has that same count, which stay whole on the slab but are arranged anew, and its energy is taken against the layer alone, as its own search arranged it, which needn't be the lowest way. What is added can squeeze the spectators into the rest of a small cell, which can cost more than on a wide face at this coverage. Only a metal atom that is added, bare or in a complex, may bond to spectators, and not if one of its ligands is their like. Any other bond to one counts as another species, and so as another step. Whether such a layer would form, or last at a process's temperature, isn't tested here. Each reactant and product is at its lowest found, in a cell of its own with the whole layer. But Ru(CO)5* was sought by landing the free molecule, so a lower form may lie behind a barrier. A path may pass through such a form, and the values still count from the given one.", "the_layer_alone_in_rev-vdW-DF2": {"copies_by_their_bonds": {"C to 1 Al": 10}}, "search": "The learned potential PET-MAD began 18 scans and 40 guesses with the bonds half made, tried tops in 64 further arrangements of the spectators, and refined the lowest. DFT tried 3 of its lowest paths, and a lower one may exist. Moves between sites, of the spectators too, are taken to be faster than the step.", "known_errors": ["Against 15 barriers of small molecules on Ru, Rh, Ir and NiAl, derived from measurements (three are those of functionals that match molecular beams, one of them RPBE), the mean absolute error was 0.41 eV (46% of the mean size) in rev-vdW-DF2, 0.50 (55%) in r²SCAN+rVV10, 0.35 (39%) in optB88-vdW and 0.16 (18%) in RPBE. On average rev-vdW-DF2 put the 7 from the gas 0.56 eV (77%) too low, the 5 splittings on the surface 0.29 eV (31%) too low and the 3 recombinations 0.28 eV (22%) too high. In rev-vdW-DF2, 29 differences between them of over 0.2 eV (0.87 on average) were 58% off, and 86% had the right sign. So rev-vdW-DF2 missed our pass mark (0.2 eV and 25%, with differences under 50% off and 85% right in sign). RPBE met it. Trends between faces are barely tested. No measured case had a halogen, a precursor or a large ligand, or was on Mo or a silicide.", "In all 26 whole reactions that were checked against tabulated enthalpies (of metal halides, carbonyls and RuO₄), all four methods put the way from the gaseous precursor to the film too far uphill, by a mean 1.6 to 1.9 eV a molecule (47% to 57% of the mean size). Their spread doesn't show this error, and how it's shared among the steps is unknown.", "That check is of clean faces. Among spectators only two values were checked, water's binding among O on Ru and CO's barrier to burning among O on Rh (with 0.44 of a layer, against the measured 0.5), and the mean absolute error was 0.18 eV (20% of the mean size) in rev-vdW-DF2, 0.33 (37%) in r²SCAN+rVV10, 0.18 (21%) in optB88-vdW and 0.27 (30%) in RPBE. These are too few for a pass.", "A lower arrangement may exist. A fragment that is no step's reactant has seldom had such a start.", "Of 161 random states and tops on covered faces, a search twice as long from another seed found one lower by over 0.1 eV for 29 (18%), by 1.12 eV at most, and only a higher one for 25. It found one for 1 of the 2 that had none.", "In 14 random cases with no spin in the narrower cells, VASP's r²SCAN+rVV10 gave the saddles' heights over their two ends within 0.008 eV of this program's on average (1.0% of their mean size), and 0.04 eV at worst."], "outcome": "The top is a saddle that was converged on DFT's forces, with a negative curvature along its mode. DFT relaxations from its two sides gave the structures before and after it. Those could stop at 0.05 eV/Å, so either may be a shelf and no true minimum.", "top_above_the_reactants_eV": {"covered": {"rev-vdW-DF2": 0.32, "r²SCAN+rVV10": 0.48, "optB88-vdW": 0.17, "RPBE": -0.03, "range": "0.51 eV, 204% of their mean size (0.31 eV without RPBE)"}, "clean": {"rev-vdW-DF2": 0.28, "r²SCAN+rVV10": 0.5, "optB88-vdW": 0.13, "RPBE": -0.24}}, "top_above_the_free_molecule_eV": {"covered": {"rev-vdW-DF2": -1.87, "r²SCAN+rVV10": -1.94, "optB88-vdW": -2.09, "RPBE": 0.12, "range": "2.21 eV, 147% of their mean size (0.22 eV without RPBE)", "signs": "differ, but only by RPBE's"}, "clean": {"rev-vdW-DF2": -1.9, "r²SCAN+rVV10": -1.81, "optB88-vdW": -2.03, "RPBE": -0.65}}, "rise_of_the_top_from_the_clean_face_eV": {"rev-vdW-DF2": 0.03, "r²SCAN+rVV10": -0.13, "optB88-vdW": -0.06, "RPBE": 0.77, "range": "0.90 eV, 364% of their mean size (0.16 eV without RPBE)", "signs": "differ, but only by RPBE's"}, "rates": {"about": "By transition-state theory, at kT/h over the highest in free energy of the top and the two sides, with no tunnelling, diffusion or count of equivalent paths. Where two fragments meet, a constant is per site, and is to be multiplied by both coverages. The adsorbate's atoms vibrate harmonically on a rigid slab, with imaginary modes and those under 50 cm⁻¹ raised to that, which understates the entropy of what is loosely bound. They leave out the layer's own vibrations and the entropy of its arrangements. The products apart have no energy here, so no rise to them is counted.", "°C": [200, 300, 400], "forward": {"rev-vdW-DF2_zero_point_change_to_the_top_eV": -0.03, "rev-vdW-DF2_prefactor_over_the_top_at_300_°C_per_s": "2.0e+14", "log10_rate_constant_per_s": {"rev-vdW-DF2": [11.0, 11.7, 12.2], "r²SCAN+rVV10": [9.4, 10.4, 11.0], "optB88-vdW": [12.7, 13.1, 13.1], "RPBE": [13.0, 13.1, 13.1], "range": [3.6, 2.7, 2.1], "range_without_RPBE": [3.3, 2.7, 2.1]}}, "from_the_gas": {"about": "Of an ideal gas that is trapped at every collision, and then either leaves or takes this step, on 15 sites a nm². It assumes a free way to where the path begins, which may be a ready hole in the layer, so the real chance may be orders of magnitude lower.", "collisions_per_site_and_s_at_10_Pa": [5200.0, 4700.0, 4400.0], "log10_chance_per_collision_if_the_way_in_is_free": {"rev-vdW-DF2": [0.0, 0.0, 0.0], "r²SCAN+rVV10": [0.0, 0.0, 0.0], "optB88-vdW": [0.0, 0.0, 0.0], "RPBE": [-8.6, -8.3, -8.0], "range": [8.6, 8.3, 8.0], "range_without_RPBE": [0.0, 0.0, 0.0]}}}, "in_rev-vdW-DF2": {"apart": {"Ru(CO)5*": "Ru to 2 Al; C to 4 Al and 1 Ru (×2); O to 2 Al (×2)"}, "along_the_path": {"before": {"eV_against_the_top_on_the_structures_mesh": -0.04, "parting_Ru1–C10_Å": 2.09, "bonded": "Ru to 4 Al; C to 1 Al (×4)"}, "top": {"eV_against_the_top_on_the_structures_mesh": 0.0, "parting_Ru1–C10_Å": 2.46, "bonded": "Ru to 4 Al; C to 1 Al (×4)"}, "after": {"eV_against_the_top_on_the_structures_mesh": -0.12, "parting_Ru1–C10_Å": 3.22, "bonded": "Ru to 4 Al; C to 1 Al (×3)"}}, "at_the_top": {"bonds_to_the_slab_Å": {"Ru1–Al(s)": [2.82, 2.92, 2.95, 3.1], "C4–Al(s)": [2.15], "C6–Al(s)": [2.35], "C8–Al(s)": [2.15], "C10–Al(s)": [2.04]}, "own_bonds_Å": {"Ru1–C2": 1.89, "C2–O3": 1.15, "Ru1–C4": 2.08, "C4–O5": 1.18, "Ru1–C6": 1.93, "C6–O7": 1.17, "Ru1–C8": 2.07, "C8–O9": 1.18, "Ru1–C10": 2.46, "C10–O11": 1.18}, "bader_charge_e": -2.08, "bader_charges_e": {"Ru1": 0.43, "C2": 1.0, "O3": -1.08, "C4": 0.44, "O5": -1.09, "C6": 0.59, "O7": -1.1, "C8": 0.45, "O9": -1.09, "C10": 0.46, "O11": -1.09}, "work_function_eV": {"the_layer_alone": 4.44, "with_it": 5.11}, "wavenumbers_cm-1": "95i 53 54 63 73 77 79 90 96 114 136 178 185 224 271 287 337 343 356 373 378 387 413 428 469 492 541 546 1742 1782 1795 1846 2028", "to_the_nearest_spectators_Å": ["C10–C(l) 3.23", "C8–C(l) 3.29", "C6–C(l) 3.35"], "structure_Å": "Ru1 0.00 0.00 2.03; C2 0.06 -0.38 3.88; O3 0.09 -0.59 5.01; C4 2.07 0.15 2.14; O5 2.89 0.36 2.97; C6 -0.31 1.89 2.30; O7 -0.60 2.82 2.95; C8 -2.02 -0.42 2.15; O9 -2.82 -0.75 2.96; C10 0.33 -2.44 2.03; O11 0.63 -3.08 2.97; Al(s) 0.01 1.93 -0.03; Al(s) 2.15 -0.17 0.01; Al(s) -2.10 -0.21 0.01; Al(s) 0.04 -2.34 0.01; C(l) -2.34 -4.25 1.99; C(l) -4.03 2.17 2.00; C(l) 2.40 3.84 1.99"}}, "notes": ["Where a top lies below the reactants or the products, the barrier is only the rise to the higher of those.", "In RPBE the reactant lies above the free molecule at this structure, so barriers and rates from that state mean little there."], "doubts": ["The barrier to getting through the layer from the gas has no estimate here, and may be what limits this step."], "run_times": ["a search for a fragment's layers with the learned potential PET-MAD (178 atoms): 6,354 s on 16 vCPUs (Intel Xeon).", "anneals by molecular dynamics, and relaxations with a learned potential, and not DFT (146 atoms): 112 s on one shared H100.", "relaxations with a learned potential, and not DFT (146 atoms): 2 s on one shared H100.", "rev-vdW-DF2 relaxation of a slab in our DFT code, 4 runs (146 atoms): 396 to 846 s each on 16 vCPUs (AMD EPYC, Intel Xeon).", "rev-vdW-DF2 single point on a slab in our DFT code, with a search for lower electronic states, 4 runs (146 to 157 atoms): 233 to 898 s each on 16 vCPUs (AMD EPYC, Intel Xeon).", "a search for a fragment's poses with the learned potential PET-MAD (137 atoms): 2,208 s on 16 vCPUs (AMD EPYC).", "a search for a step's saddles with the learned potential PET-MAD, 2 runs (137 to 157 atoms): 2,144 to 3,008 s each on 16 vCPUs (AMD EPYC, Intel Xeon).", "a search for a fragment's poses among spectators with the learned potential PET-MAD (157 atoms): 1,362 s on 16 vCPUs (AMD EPYC).", "rev-vdW-DF2 search for a saddle and its ends in our DFT code, with the learned potential PET-MAD choosing the steps (157 atoms): 2,793 s on 16 vCPUs (Intel Xeon).", "r²SCAN+rVV10 single point on a slab in our DFT code, with a search for lower electronic states, 2 runs (146 to 157 atoms): 242 to 408 s each on 16 vCPUs (AMD EPYC, Intel Xeon).", "optB88-vdW single point on a slab in our DFT code, with a search for lower electronic states, 2 runs (146 to 157 atoms): 128 to 370 s each on 16 vCPUs (Intel Xeon).", "RPBE single point on a slab in our DFT code, with a search for lower electronic states, 2 runs (146 to 157 atoms): 145 to 202 s each on 16 vCPUs (Intel Xeon).", "rev-vdW-DF2 force constants of an adsorbate by finite differences in our DFT code, 2 runs (157 atoms): 1,042 to 1,468 s each on 16 vCPUs (Intel Xeon)."]}